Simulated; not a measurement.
{"formula": "Rb3Re2O8", "space_group": "R-3m", "property": "magnetic ground state among collinear orders", "method": {"name": "r²SCAN", "program": "dft", "known_error": "On oxides and halides that come out as metals without a U in our tests, it told rightly whether a magnet has a net moment or is an antiferromagnet in 25 of 44, and gave moments to 32 of 38 that have no magnetic order. Its competing phases and elements may have used any of our builds. Put on one zero, their energies agreed within 0.13 meV per atom in nine of ten, but about one magnetic run in fifty ended in another state."}, "notes": ["The moments are spins alone, and a site's is that within a sphere whose radius is about 0.4 of its atom's shortest bond.", "A label such as O2 counts that element's sites, in the structure's order.", "The values with spin–orbit coupling rest on a further run, with no atom moved and the spins started along c. All the others leave it out.", "The polarisation is averaged over about 0.1 eV.", "Without a U, r²SCAN can turn an insulating oxide or halide with moments into a metal.", "r²SCAN can give a metal moments that are too large, or that the real one lacks, and can choose the wrong order."], "caution": "Some of these results are doubtful; see the notes after them.", "values": {"magnetic_order": "ferromagnetic", "kind_of_order_is_decided_in_this_method": false, "net_moment_μB_per_formula_unit": 1.0, "magnetisation_T": 0.048, "site_moments_μB": {"Re": 0.17, "O2": 0.03}, "spin_polarisation_at_fermi_level_percent": 100, "whole_band_gap_of_the_insulating_spin_eV": 4.82, "with_spin_orbit": {"sizes_of_spin_moments_μB": {"Re": 0.17}, "net_spin_moment_μB_per_formula_unit": 0.97}, "without_it_on_the_same_k_points": {"sizes_of_spin_moments_μB": {"Re": 0.17}, "net_spin_moment_μB_per_formula_unit": 1.0}, "list_of_orders": [{"order": "parallel spins", "energy_meV_per_magnetic_atom": 0}, {"order": "spins opposed in none of the Re–Re pairs at 4.22 Å and 1/3 at 4.79 Å", "energy_meV_per_magnetic_atom": 3.5}, {"order": "spins opposed in none of the Re–Re pairs at 4.22 Å and 2/3 at 4.79 Å", "energy_meV_per_magnetic_atom": 6.0}, {"order": "spins opposed in all of the Re–Re pairs at 4.22 Å and none at 4.79 Å", "energy_meV_per_magnetic_atom": 7.5}]}, "structure": {"cell": {"a": 6.18, "c": 22.248}, "sites": [["Rb", "3a", 0, 0, 0], ["Rb", "6c", 0, 0, 0.1989], ["Re", "6c", 0, 0, 0.4052], ["O", "6c", 0, 0, 0.3265], ["O", "18h", 0.1542, 0.8458, 0.5677]], "relaxed_in": "r²SCAN", "starting_structure": "a calculated one from the Alexandria database"}, "ground_state": {"method": "r²SCAN", "program": "dft", "energy_above_hull_meV_per_atom": 12}, "notes_on_the_results": {"notes": ["By their coarse meshes of k-points, the list's energies can be several meV off.", "The magnetic order is undecided, since the lowest states are too close to rank with confidence. One of them has opposed spins and no net moment, and the values are for another.", "This is the lowest state found from 21 collinear starts. The list's distances and energies, per Re, are from rougher runs with fewer k-points, on one structure close to the final one. With the two compared states relaxed and with the full k-points, the best other state lies 3.6 meV per Re higher. The list leaves out further states, from +13.1 up.", "Parallel spins gain 9.4 meV per Re on leaving the crystal's symmetry, under which the electrons share a degenerate level's orbitals equally. That comes from filling some of those orbitals rather than others, together with the distortion, and mostly from the filling if the atoms hardly move.", "A distortion to a lower symmetry shifts atoms by up to 0.05 Å, which is averaged out in the structure that is given.", "It is a half-metal, with its gap in the minority spin."]}}